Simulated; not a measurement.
{"formula": "La2ScS3", "space_group": "P-3m1", "property": "orbital make-up of the electronic states", "method": {"name": "r²SCAN, with Löwdin's projections of the states", "program": "our DFT code", "known_error": "In our tests on 61 crystals, our DFT code and VASP agreed within 0.05 eV on a centre and 1 point on a share nine times in ten, but another choice of orbitals often changes a share by 10 to 60% of itself, and typically moves a centre by 0.1 eV, or by 0.3 for an early metal's d and 0.7 for a metal's p."}, "notes": ["Our DFT code projects the states on free atoms' orbitals, made orthogonal by Löwdin's method, and our own script averages over energy, so counts and shares are approximate.", "A shell's centre is the mean energy of the middle 80% of its filled states, over all its element's atoms, and its marks are the means around their 10% and 90% points. Its count includes its share of the bonds, so a formally empty shell has one too.", "Energies are from the Fermi level, and states are counted down to −12 eV, or −17 for La 5d, Sc 3d and S 3p. A shell may have gaps between its marks, so its centre is a mean and needn't be a level. Weight in a distant band can pull a mark far out, and the centre too.", "Densities of states are of both spins, and are converged to about 5%, except beside narrow peaks and in dips. Those at the Fermi level are averaged over about 0.1 eV, so beside a steep edge they take in its tail.", "The rest of the states lies in shells that aren't named, such as most elements' outer s, or in no orbital, as between the atoms. Most metals' empty p shells aren't projected on, so their neighbours' counts and shares take in part of that weight.", "The d shells of La and Sc are wide enough to take in part of the neighbours' states, so their weight in the filled states and at the Fermi level can be too high.", "The f shell of La is empty in the free atom, so its count is mixed in from other states, and its weight in the filled states and at the Fermi level depends much on the projection."], "structure": {"cell": {"a": 3.967, "c": 10.006}, "sites": [["La", "2d", "1/3", "2/3", 0.3223], ["Sc", "1a", 0, 0, 0], ["S", "1b", 0, 0, 0.5], ["S", "2d", "1/3", "2/3", 0.8628]], "relaxed_in": "r²SCAN", "starting_structure": "a calculated one from the Open Quantum Materials Database"}, "values": {"filled_shells": {"La 5d": {"electrons_per_atom": 2.1, "centre_eV": null, "lower_mark_eV": null, "upper_mark_eV": -0.3}, "La 4f": {"electrons_per_atom": 0.2, "centre_eV": -2.46, "lower_mark_eV": -5.1, "upper_mark_eV": -0.1}, "Sc 3d": {"electrons_per_atom": 1.8, "centre_eV": -3.33, "lower_mark_eV": null, "upper_mark_eV": -0.2}, "S 3p": {"electrons_per_atom": 4.6, "centre_eV": -4.87, "lower_mark_eV": -6.1, "upper_mark_eV": -4.0}}, "states_at_the_fermi_level_per_eV_per_atom": 0.54, "mean_states_per_eV_per_atom_in_ranges_from_the_fermi_level": {"−1.5 to 0 eV": 0.31, "−0.3 to 0 eV": 0.48, "0 to 0.3 eV": 0.6, "0 to 1.5 eV": 1.01}, "shares_at_the_fermi_level_percent": {"La 5d": 46, "Sc 3d": 29, "La 4f": 12, "S 3p": 6, "the rest": 7}, "states_at_the_fermi_level_per_eV_per_atom_of_its_element": {"La 5d": 0.74, "La 4f": 0.2, "Sc 3d": 0.93, "S 3p": 0.063}}, "ground_state": {"method": "r²SCAN", "program": "our DFT code", "energy_above_hull_meV_per_atom": 46, "magnetic_order": "none"}, "notes_on_the_results": {"notes": ["Part of La 5d lies far down, among the s bands, which pull its lower mark down to −10.2 eV, and can pull its centre too, which comes out at −3.47 eV, so neither is given as a value.", "Part of Sc 3d lies far down, among the s bands, which pull its lower mark down to −8.8 eV, so that isn't given as a value.", "Within 1.5 eV of the Fermi level the density of states, per eV and atom and averaged over about 0.1 eV, is highest (2.17) at +1.35 eV. Within 1.5 eV of the Fermi level it is lowest (0.13) at the lower end of that range."]}, "run_times": {"this_property": ["Our DFT code, r²SCAN single point with density of states (6 atoms, 400 k-points, 2,527-point k-mesh for the density of states): 9 s on 16 vCPUs (AMD EPYC)."]}}